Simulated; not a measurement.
{"formula": "Pb2ZrTiO6", "space_group": "P4mm", "property": "point defect", "of": {"defect": "O vacancy", "site": ["O", "1b", 0.5, 0.5, 0.4109]}, "method": {"name": "HSE06 supercell at one k-point, with the atoms held where r²SCAN left them after a search in PBEsol, and corrected for its size", "program": "VASP 6.6.1, with our DFT code for the band gap and the permittivities, and pydefect 0.10.1 for the correction", "known_error": "Seven anion vacancies' levels were 0.5 eV from measured ones on average."}, "notes": ["The remaining notes are on the crystal's structure and ground state.", "The gap in r²SCAN is typically 20 to 30% too narrow, by our tests."], "caution": "Some of these results are doubtful; see the notes after them.", "values": {"host_band_gap_eV": 3.01, "stable_charges": [2, 1, 0], "further_charges_may_be_stable": true, "transition_levels": [{"charges": "+2/+1", "above_valence_band_eV": 3.01, "below_conduction_band_eV": 0.0, "kind": "shallow donor"}, {"charges": "+1/0", "above_valence_band_eV": 3.01, "below_conduction_band_eV": 0.0, "kind": "shallow donor"}]}, "structure": {"cell": {"a": 3.999, "c": 8.565}, "sites": [["Pb", "1a", 0, 0, 0], ["Pb", "1a", 0, 0, 0.4698], ["Zr", "1b", 0.5, 0.5, 0.711], ["Ti", "1b", 0.5, 0.5, 0.2056], ["O", "1b", 0.5, 0.5, 0.4109], ["O", "1b", 0.5, 0.5, 0.9393], ["O", "2c", 0.5, 0, 0.1733], ["O", "2c", 0.5, 0, 0.6519]], "relaxed_in": "r²SCAN", "starting_structure": "a calculated one from the Materials Project"}, "ground_state": {"method": "r²SCAN", "program": "our DFT code", "energy_above_hull_meV_per_atom": 37, "magnetic_order": "none"}, "notes_on_the_results": {"notes": ["Charges from +2 to 0 were calculated, in a supercell of 80 atoms whose images lie 11.3 Å apart. There, at one mean-value k-point, away from Γ, VASP relaxed six defect structures with PBEsol, and then, with r²SCAN, the best at each charge that the defect held. A relaxation stops, often at its first step in the second functional, once it is predicted to gain under 4 meV more in the first or 8 meV in the second, and that gain is counted. One that runs out of steps may have up to 50 meV left. The size correction (after Kumagai and Oba) uses a static permittivity taken as 20 to over 200 by axis. In our DFT code's perturbation theory with r²SCAN a polar vibration is too near zero in frequency to fix the permittivity, and that vibration is taken as real and very soft. Of three sites it is on the one that is lowest at a charge of +2, by 0.35 and 0.45 eV in PBEsol. Its other charges were started only there, and on another site its levels may differ. Of the four sites that O has, only three were calculated.", "VASP then ran HSE06 on two of the defect's structures and on the perfect cell, with the atoms held. Those are the states that were stable in r²SCAN or might become so, and the hybrid hasn't tested any other charge. The valence-band top is the perfect cell's highest level, moved by r²SCAN's step from its k-point to the true top, and the gap of 3.0 eV is HSE06's by our DFT code. These values leave out spin–orbit coupling, which narrows the ground state's gap by 0.02 eV.", "As the Fermi level rises through the gap, the defect's charge goes from +2 to +1, then 0. (+2/+1) is shallow: no deeper state of its electron was found, and a hydrogen-like model with a calculated band mass of 0.93 free-electron masses binds it by under 0.01 eV. (+1/0) is shallow: no deeper state of its electron was found, and a hydrogen-like model with a calculated band mass of 0.93 free-electron masses binds it by under 0.01 eV. No negative state was found to be stable in the gap.", "Counting from the valence-band top, the study from r²SCAN's energies, in the same gap, has (+2/+1) shallow, under 0.01 eV from the conduction-band bottom by a hydrogen-like model; (+1/0) shallow, under 0.01 eV from the conduction-band bottom by a hydrogen-like model.", "At a charge of +2, its nearest Ti (at first 1.76 Å away) moves about 0.5 Å outwards.", "In HSE06 some of the charge is in a band at a charge of +1, so that state is left out.", "At a charge of +2, HSE06 leaves a force of 1.0 eV/Å, net of any in the perfect cell, on an atom, so that state might gain up to some tenths of an eV by relaxing.", "No run was made at a negative charge, since the search stops where PBEsol shows no level of the defect's own for more electrons, so such a state isn't ruled out.", "These further numbers aren't settled. A state at a charge of +1 isn't counted, since some of the charge is in a band. If it is counted, then by HSE06's own states, at +2 and +1, (+2/+1) lies 0.10 eV below the conduction-band bottom. The energy of so spread an electron depends on the cell. At its one k-point, the perfect crystal's lowest empty level lies 0.13 eV above the conduction-band bottom, and the electron gains up to 0.12 eV by exchange with itself.", "A shallow level's depth isn't the hybrid's own, since the model takes its mass and permittivity from the study in r²SCAN. In such a compound of Pb and Ti, HSE06's gap may be too wide as well as too narrow, and the levels' depths err with it.", "The remaining notes are on the crystal's structure and ground state.", "Another structure of this formula, one from the Materials Project in space group P4mm too but with its atoms arranged differently, lies 16 meV per atom below the crystal."]}, "run_times": {"this_property": ["Our DFT code, r²SCAN single point (10 atoms, 64 k-points): 8 s on 4 vCPUs (AMD EPYC).", "Our DFT code, HSE06 single point with band energies (10 atoms, 64 k-points, bands at 1 k-point): 26 s on 16 vCPUs (AMD EPYC).", "Our DFT code, r²SCAN single point with band energies (10 atoms, 128 k-points, bands at 4 k-points): 8 s on 4 vCPUs (AMD EPYC).", "Our DFT code, r²SCAN DFPT Γ-point phonons, permittivity and Born charges with their ground state (10 atoms, 100 k-points, further k-points of its own for the field's response): 21 s on 16 vCPUs (AMD EPYC).", "Our DFT code, r²SCAN DFPT Γ-point phonons with their ground state (10 atoms, 432 k-points): 55 s on 16 vCPUs (AMD EPYC).", "pydefect, finite-size charge corrections, 9 runs: 2 to 4 s each on 4 vCPUs (AMD EPYC), summing to 25 s.", "Its runs, timed or not, include those on the perfect crystal, and the semilocal search for the defect's structures."]}}